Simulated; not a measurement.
{"formula": "V5Cr", "space_group": "Cmmm", "property": "optical response and colour of a metal", "method": {"name": "r²SCAN", "program": "dft", "known_error": "In our tests on 21 metals, its reflectance near 633 nm missed the measured one by 4 percentage points in the median, but by 19 to 28 in copper, TiN and AuAl₂, and in an earlier test by 38 in VN."}, "notes": ["The spectrum is that of independent particles, without local fields or spin–orbit coupling. The free electrons' damping isn't calculated, but taken as 0.1 eV. The transitions between bands are smeared by 0.1 eV, and their lifetimes, which would smooth peaks and dips, are left out.", "A reflectance is a flat surface's at normal incidence, and the colour is that of its mirror reflection in daylight. They and ε are means over polarisations. The film is free-standing and has that mean ε, and the sunlight is AM1.5G. The sphere is far smaller than the wavelength, and a value for a range is a mean over photon energy. The dip is the lowest clear local minimum from 390 to 750 nm, and its place is only rough.", "These are the figures of the magnetic order that is given, and can change much with that order. The plasma energy and colour can be far off if the moments are false.", "The lowest plasmon is taken as the first energy at which ε₁ rises through zero with an ε₂ under 2, or under 5 if that zero is sharp. The strongest peak of energy loss can lie far higher. Over 8 eV ε₁ often grazes zero, so the plasmon can be many eV wide, and another zero could have counted. Its energy hasn't been tested against measurement.", "The remaining notes are on the crystal's structure and ground state.", "r²SCAN puts the magnetic metals Cr, Fe and Co too low in energy beside many of their compounds, so one that has been made can seem unstable, most of all where that element is among its competing phases.", "r²SCAN can give a metal moments that are too large, or that the real one lacks, and can choose the wrong order."], "values": {"unscreened_plasma_energy_of_free_electrons_eV": 6.26, "least_unscreened_plasma_energy_over_polarisations_eV": 5.87, "polarisation_of_plasmon_and_onset": "along c", "lowest_plasmon_eV": 10.53, "interband_onset_eV": null, "reflectance_percent": {"450 nm": 53, "550 nm": 54, "633 nm": 53, "650 nm": 53}, "permittivity_at_633_nm": {"ε1": 3.9, "ε2": 22}, "dip_in_reflectance": {"wavelength_nm": 620, "reflectance_percent": 53}, "interband_ε2": {"0.5 eV": 69, "0.75 eV": 38, "1 eV": 29, "1.25 eV": 23, "1.5 eV": 20, "2 eV": 22, "3 eV": 25, "5 eV": 8.5}, "colour_CIELAB": {"L*": 78, "a*": -1, "b*": 0, "C*": 1}, "sunlight_absorbed_by_an_opaque_piece_percent": 37, "daylight_through_a_10_nm_film_percent": 18, "width_of_hyperbolic_range_eV": 0.0, "absorption_of_a_small_sphere_in_water_um2_per_um3": {"400 to 700 nm": 10, "700 to 1350 nm": 5.3}, "mean_interband_ε2_from_800_to_2500_nm": 32}, "structure": {"cell": {"a": 4.146, "b": 12.751, "c": 2.958}, "sites": [["V", "2a", 0, 0, 0], ["V", "4i", 0, 0.3379, 0], ["V", "4j", 0, 0.1696, 0.5], ["Cr", "2c", 0.5, 0, 0.5]], "relaxed_in": "r²SCAN", "starting_structure": "a calculated one from the Alexandria database"}, "ground_state": {"method": "r²SCAN", "program": "dft", "energy_above_hull_meV_per_atom": 16, "magnetic_order": "ferrimagnetic"}, "notes_on_the_results": {"notes": ["The free electrons' plasma energy is 6.26 eV (5.9 along a, 5.9 along b and 6.9 along c). The plasmon is given for light polarised along c, where the crystal conducts best. That polarisation's ε₁ first rises through zero at 1.64 eV, but with an ε₂ of 21 that is too damped to count as a plasmon. The lowest zero that is sharp, or has little loss, is the plasmon at 10.53 eV.", "Up to 8 eV, the mean ε₂ of the transitions between bands has local peaks of 30 at 3.4 eV and 6.8 at 7.2 eV. For light polarised along c, the ε₂ of the transitions between bands is already over 1 at 0.3 eV, the lowest energy that is looked at, so no onset is given. A clear window, in which it stays under 1 just above the plasmon, is looked for only where the plasmon lies under 5 eV.", "At 633 nm, depending on the polarisation, it reflects 52% along a, 54% along b and 53% along c, a contrast of 3 points by the unrounded values.", "The absorption of a small sphere of it in water has no strong, clear peak between 0.5 and 5 eV, but rises to 30 μm² per μm³ by 5 eV. The sphere's plasmon needs ε₁ near −3.5 and a small ε₂.", "From 1.65 eV to 1.72 eV, ε₁ is negative for one polarisation and positive for another. But to count as hyperbolic it has to be larger in size than ε₂ in both, and no such range is 0.05 eV wide. Within that stretch it comes nearest at 1.69 eV, where ε is −0.82 + 21i along a, 0.40 + 22i along b and 0.88 + 21i along c."]}, "run_times": {"this_property": ["r²SCAN single point with independent-particle optics (6 atoms, 1,056 k-points, 56 empty bands, spin-polarised): 87 min on 4 vCPUs (Intel Xeon)."]}}